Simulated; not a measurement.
{"formula": "Sc4Mn2In3C3", "space_group": "C2/c", "property": "relaxed structure and formation energy", "method": {"name": "r²SCAN", "program": "dft", "known_error": "On magnetic metals in our tests, it missed measured formation enthalpies by 0.08 eV per atom and volumes by 2% on average. Its competing phases and elements may have used any of our builds. Put on one zero, their energies agreed within 0.13 meV per atom in nine of ten, but about one magnetic run in fifty ended in another state."}, "notes": ["A learned potential took the relaxation's first steps, and DFT finished it. No distortion of lower symmetry was looked for, except any that an order of spins or orbitals brings, so the crystal may be unstable against one.", "The hull is built from a list of measured and predicted phases of these elements, in the same method. Most of those were relaxed by a learned potential and then loosely by DFT, which in a few left the potential's cell as it was.", "In our tests the cohesive energies of 22 transition metals missed by 0.4 eV per atom on average, and a compound carries its elements' errors in proportion.", "The states at the Fermi level are averaged over about 0.1 eV.", "A label such as Sc1 counts that element's sites, in the structure's order.", "Our list of phases has no other structure of this formula, so none was compared.", "r²SCAN can give a metal moments that are too large, or that the real one lacks, and can choose the wrong order."], "values": {"formation_energy_eV_per_atom": -0.487, "energy_above_hull_meV_per_atom": 14, "cohesive_energy_eV_per_atom": 4.87, "band_gap_eV": 0.0, "states_at_fermi_level_per_eV_per_atom": 0.12, "unenhanced_sommerfeld_coefficient_mJ_per_K2_per_mol_of_atoms": 0.29, "density_g_per_cm3": 5.6, "volume_Å3_per_atom": 16.56, "magnetic_order": "antiferromagnetic", "kind_of_order_is_decided_in_this_method": true, "net_moment_μB_per_formula_unit": 0.0, "dimensions_of_bonding": 3, "is_polar": false, "nearest_neighbours_Å": {"Mn–C": 2.09, "Sc–C": 2.24, "In–In": 2.98}, "neighbours": {"Sc1 and Sc2": "3 C at 2.24 to 2.26 Å, 4 Mn at 2.92 to 3.28 Å, 5 Sc at 3.05 to 3.27 Å and 3 In at 3.10 to 3.12 Å", "Mn": "3 C (2 at 2.09 and 1 at 2.12 Å), 1 Mn at 2.79 Å, 8 Sc (2 at 2.92, 4 at 3.23 and 2 at 3.28 Å) and 3 In (1 at 3.13 and 2 at 3.14 Å)", "In1 and In2": "6 In (2 at 2.98 and 4 at 3.38 Å), 4 Sc at 3.10 to 3.12 Å and 2 Mn at 3.13 to 3.14 Å [anticuboctahedron]", "C1": "2 Mn at 2.12 Å and 4 Sc at 2.24 Å [CMn₂Sc₄ octahedron, angles 84 to 96°]", "C2": "2 Mn at 2.09 Å and 4 Sc (2 at 2.25 and 2 at 2.26 Å) [CMn₂Sc₄ octahedron, angles 84 to 98°]"}, "lowest_mixture_of_other_formulas": [{"formula": "Sc3MnC4", "space_group": "Immm", "share_of_atoms": 0.3, "formation_energy_eV_per_atom": -0.554, "structure_is_by_analogy": true}, {"formula": "Sc3InC", "space_group": "Pm-3m", "share_of_atoms": 0.285, "formation_energy_eV_per_atom": -0.812, "structure_is_from": "the Materials Project"}, {"formula": "Mn3InC", "space_group": "Pm-3m", "share_of_atoms": 0.215, "formation_energy_eV_per_atom": -0.112, "structure_is_from": "the Materials Project"}, {"formula": "ScIn3", "space_group": "Pm-3m", "share_of_atoms": 0.2, "formation_energy_eV_per_atom": -0.396, "structure_is_from": "the Materials Project"}], "energy_above_that_mixture_meV_per_atom": 14}, "structure": {"cell": {"a": 9.721, "b": 5.614, "c": 14.917, "beta": 102.53}, "sites": [["Sc", "8f", 0.1118, 0.0798, 0.0837], ["Sc", "8f", 0.2201, 0.084, 0.4164], ["Mn", "8f", 0.0615, 0.4151, 0.9301], ["In", "4e", 0, 0.8885, 0.25], ["In", "8f", 0.153, 0.4293, 0.2491], ["C", "4c", 0.25, 0.25, 0], ["C", "8f", 0.08, 0.2599, 0.5]], "relaxed_in": "r²SCAN", "before_relaxation": {"source": "a calculated one from the Open Quantum Materials Database", "space_group": "C2/c", "cell": {"a": 9.578, "b": 5.586, "c": 14.673, "beta": 102.26}, "sites": [["Sc", "8f", 0.1118, 0.0732, 0.086], ["Sc", "8f", 0.2171, 0.0881, 0.4139], ["Mn", "8f", 0.0697, 0.4107, 0.9386], ["In", "4e", 0, 0.885, 0.25], ["In", "8f", 0.1535, 0.4292, 0.2489], ["C", "4c", 0.25, 0.25, 0], ["C", "8f", 0.0759, 0.2722, 0.4998]]}}, "notes_on_the_results": {"notes": ["Through its 3 C, each Sc shares edges with 2 Sc and 1 Mn, and corners with 5 Sc (Sc–C–Sc 91 to 180°) and 4 Mn. Through its 3 C, Mn shares edges with 2 Sc and 1 Mn, and corners with 8 Sc and 1 Mn (Mn–C–Mn 180°). That count leaves out In.", "The formation energy is relative to hcp Sc (ferromagnetic in r²SCAN, unlike the real metal; the moments lower that metal by about 40 meV per Sc atom), antiferromagnetic δ-Mn (lower in r²SCAN than its usual form), tetragonal In and graphite."]}, "run_times": {"relaxation_and_ground_state": ["The learned potential PET-OMat, first guess at the structure, which DFT may not use (24 atoms): 7 s on 4 vCPUs (Intel Xeon).", "r²SCAN single point (24 atoms, 24 k-points, spin-polarised): 36 s on 4 vCPUs (Intel Xeon).", "r²SCAN single point, 13 runs (spin-polarised): from 34 s (24 atoms, 225 k-points) to 93 s (24 atoms, 243 k-points) on 16 vCPUs, summing to 13 min.", "r²SCAN relaxation, 2 runs (24 atoms, spin-polarised): 73 s (98 k-points, 6 steps) and 96 s (96 k-points, 7 steps) on 16 vCPUs (Intel Xeon).", "r²SCAN single point with band energies (24 atoms, 243 k-points, bands at 164 k-points, spin-polarised): 4.8 min on 16 vCPUs (Intel Xeon).", "Together these used 5.5 vCPU-hours."]}}